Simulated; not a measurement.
{"formula": "BaSrAsBr", "space_group": "R3m", "property": "relaxed structure and formation energy", "method": {"name": "r²SCAN+rVV10", "program": "dft"}, "notes": ["A learned potential took the relaxation's first steps, and DFT finished it. No distortion of lower symmetry was looked for, except any that an order of spins or orbitals brings, so the crystal may be unstable against one.", "The hull is built from a list of measured and predicted phases of these elements, in the same method. Most of those were relaxed by a learned potential and then loosely by DFT, which in a few left the potential's cell as it was.", "Our list of phases has no other structure of this formula, so none was compared.", "The gap in r²SCAN+rVV10 is typically 20 to 30% too narrow, by our tests."], "structure": {"cell": {"a": 4.64, "c": 22.678}, "sites": [["Ba", "3a", 0, 0, 0], ["Sr", "3a", 0, 0, 0.4782], ["As", "3a", 0, 0, 0.7435], ["Br", "3a", 0, 0, 0.2346]], "relaxed_in": "r²SCAN+rVV10", "before_relaxation": {"source": "a calculated one from the Alexandria database", "space_group": "R3m", "cell": {"a": 4.68, "c": 23.277}, "sites": [["Ba", "3a", 0, 0, 0], ["Sr", "3a", 0, 0, 0.4763], ["As", "3a", 0, 0, 0.7426], ["Br", "3a", 0, 0, 0.2334]]}}, "values": {"formation_energy_eV_per_atom": -1.863, "energy_above_hull_meV_per_atom": 7, "cohesive_energy_eV_per_atom": 4.04, "band_gap_eV": 1.51, "gap_is_direct": false, "least_direct_gap_eV": 1.56, "density_g_per_cm3": 4.47, "volume_Å3_per_atom": 35.24, "magnetic_order": "none", "dimensions_of_bonding": 3, "is_polar": true, "nearest_neighbours_Å": {"Sr–As": 3.09, "Ba–As": 3.2, "Sr–Br": 3.36}, "neighbours": {"Ba": "3 As at 3.20 Å and 3 Br at 3.49 Å [BaAs₃Br₃ octahedron, angles 83 to 93°]", "Sr": "3 As at 3.09 Å and 3 Br at 3.36 Å [SrAs₃Br₃ octahedron, angles 87 to 97°]", "As": "3 Sr at 3.09 Å and 3 Ba at 3.20 Å", "Br": "3 Sr at 3.36 Å and 3 Ba at 3.49 Å"}, "lowest_mixture_of_other_formulas": [{"formula": "Ba2AsBr", "space_group": "R-3m", "share_of_atoms": 0.5, "formation_energy_eV_per_atom": -1.892, "structure_is_from": "OQMD"}, {"formula": "Sr2AsBr", "space_group": "R-3m", "share_of_atoms": 0.5, "formation_energy_eV_per_atom": -1.848, "structure_is_from": "Alexandria"}], "energy_above_that_mixture_meV_per_atom": 7}, "notes_on_the_results": {"notes": ["Through its 3 As and 3 Br, Ba shares edges with 6 Ba and 6 Sr, and corners with 6 Sr. Through its 3 As and 3 Br, Sr shares edges with 6 Ba and 6 Sr, and corners with 6 Ba.", "The formation energy is relative to bcc Ba, fcc Sr (ferromagnetic in r²SCAN+rVV10, unlike the real metal; the moments lower that metal by about 8 meV per Sr atom), grey As and solid Br₂.", "No moments survive from a start with parallel spins.", "The band gap is indirect, from Γ to the zone-boundary point k = (0, 0.5, 1). The least direct gap lies at the zone-boundary point k = (0, 0.5, 1). Here k is in the reciprocal axes of the conventional cell."], "on_the_method": {"known_error": "On compounds with a large volume per atom in our tests, it missed measured formation enthalpies by 0.06 eV per atom and volumes by 1.7% on average. Its competing phases and elements may have used any of our builds. Put on one zero, their energies agreed within 0.13 meV per atom in nine of ten, but about one magnetic run in fifty ended in another state."}}, "run_times": {"relaxation_and_ground_state": ["The learned potential PET-MAD, first guess at the structure, which DFT may not use (4 atoms): 12 s on 4 vCPUs (Intel Xeon).", "r²SCAN+rVV10 single point (4 atoms, 64 k-points, spin-polarised): 8 s on 4 vCPUs (Intel Xeon).", "r²SCAN+rVV10 relaxation, 2 runs (4 atoms): 10 s (256 k-points, 2 steps) and 11 s (64 k-points, 6 steps) on 4 vCPUs (Intel Xeon).", "r²SCAN+rVV10 single point with band energies, 2 runs (4 atoms, 64 k-points): 6 s (bands at 48 k-points) and 8 s (bands at 21 k-points) on 4 vCPUs.", "Together these used 3.7 vCPU-minutes."]}}